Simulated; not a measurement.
{"material": "amorphous Ge₁₄Sb₅Te₈₁", "nominal_atomic_percent": {"Ge": 14.0, "Sb": 5.0, "Te": 81.0}, "how_its_cells_were_made": "A learned potential (a NEP) cooled 6 melts of about 100 atoms (starting temperature 1200 K) at 0.7 K/ps, under 0.3 GPa, and another, PET-MAD, annealed them. VASP, in r²SCAN+rVV10 without spin, then relaxed each glass's atoms and volume at 0 K. The melts were cooled under a load, which was chosen to bring six trial glasses near their measured densities. So fast a quench leaves more disorder than a real glass has, and the composition may really crystallise or unmix.", "cell": "Number 6 of 6. One cell's values scatter about the glass's.", "atoms_in_the_cell": {"Ge": 14, "Sb": 6, "Te": 82}, "structure": {"method": "A learned potential's quench, last relaxed in r²SCAN+rVV10 by our DFT code.", "cubic_cell_side_angstrom": 15.355, "positions_angstrom": {"Ge": [[0.83, 3.61, 3.26], [6.99, 2.97, 8.2], [3.58, 2.69, 0.66], [13.61, 6.8, 14.04], [10.94, 14.8, 15.2], [7.54, 10.87, 10.7], [10.69, 4.19, 14.58], [6.97, 10.42, 3.83], [3.72, 12.09, 4.1], [7.64, 6.75, 14.03], [12.27, 4.34, 6.65], [7.29, 6.65, 2.4], [5.72, 0.64, 5.14], [0.44, 13.13, 11.62]], "Sb": [[4.28, 12.38, 11.93], [9.4, 5.18, 10.08], [13.5, 13.97, 15.17], [8.16, 13.17, 13.37], [2.37, 11.09, 8.28], [11.02, 11.19, 1.72]], "Te": [[7.27, 8.74, 9.22], [14.06, 9.89, 5.04], [3.08, 9.64, 10.66], [5.08, 1.31, 7.62], [1.47, 5.71, 10.53], [10.12, 11.5, 10.6], [8.77, 13.54, 0.74], [2.76, 3.56, 9.17], [14.64, 11.36, 9.94], [7.28, 9.04, 1.47], [12.4, 4.93, 10.36], [14.95, 4.57, 13.73], [3.11, 2.05, 12.2], [0.98, 12.05, 13.91], [6.75, 10.62, 13.21], [6.09, 6.45, 4.73], [9.64, 7.93, 10.62], [1.31, 7.34, 3.75], [0.63, 3.35, 5.92], [0.06, 8.96, 11.33], [1.53, 1.29, 15.23], [12.39, 2.67, 8.67], [3.27, 8.32, 1.91], [12.08, 9.98, 6.91], [6.18, 12.96, 9.94], [1.05, 8.72, 7.26], [15.29, 8.45, 15.22], [8.52, 1.78, 10.01], [9.61, 11.51, 4.15], [12.03, 3.34, 4.26], [12.77, 8.03, 11.93], [4.91, 9.87, 7.5], [1.8, 15.2, 6.09], [4.12, 9.49, 4.4], [4.13, 13.44, 6.37], [5.63, 1.0, 11.86], [6.41, 5.24, 9.29], [8.65, 3.17, 6.18], [9.27, 2.82, 0.98], [13.61, 1.22, 5.07], [7.72, 8.43, 5.66], [2.54, 14.15, 10.45], [1.43, 12.48, 2.92], [12.79, 8.99, 2.6], [6.92, 2.65, 3.8], [9.69, 5.74, 3.04], [9.32, 14.9, 8.66], [13.43, 11.53, 13.79], [2.91, 4.89, 6.67], [11.57, 6.43, 0.28], [11.14, 1.04, 1.92], [10.19, 0.69, 13.05], [13.75, 14.14, 8.49], [11.77, 13.19, 6.8], [3.55, 0.48, 3.62], [5.55, 1.15, 1.55], [4.14, 4.1, 13.86], [14.27, 5.99, 6.84], [12.89, 13.14, 2.45], [0.24, 12.93, 5.39], [14.87, 5.75, 2.47], [12.65, 2.77, 13.62], [3.23, 4.37, 2.59], [2.98, 7.35, 8.78], [5.55, 6.92, 12.28], [2.0, 6.62, 14.79], [14.54, 0.09, 11.9], [6.86, 12.07, 6.38], [0.12, 1.25, 2.37], [3.98, 8.51, 13.9], [3.98, 12.04, 0.41], [5.17, 14.33, 13.91], [8.63, 4.43, 12.87], [10.82, 0.49, 6.4], [10.15, 5.84, 7.08], [6.45, 5.09, 0.54], [12.04, 14.92, 10.81], [7.72, 14.26, 4.76], [12.33, 7.45, 8.35], [5.7, 12.76, 2.46], [10.26, 8.28, 4.02], [10.43, 11.18, 13.32]]}}, "density": {"method": "The volume that VASP's r²SCAN+rVV10 gave after the learned potential's quench.", "known_error": "It was about 4% under the measured density in 32 chalcogenide glasses and films.", "g_per_cm3": 5.6}, "thermal_conductivity": {"method": "Calculated by the harmonic theory of Allen and Feldman, in r²SCAN+rVV10 without spin, by our plane-wave PAW DFT code. That relaxed the cell's atoms again at its volume, to 0.003 eV/Å, and found its force constants by perturbation theory, at 300 eV and Γ. They were interpolated to 4×4×4 wavevectors. The long-ranged forces of the Born charges are left out in this cell, where the filled and empty levels at that k-point, which may be a defect's, lie within 0.5 eV, and the levels there are smeared by 0.05 eV. A mode's diffusivity sums its couplings to the others by the heat flux, and we gave that sum's delta function a Gaussian's standard deviation of 0.25 meV, which is four spacings of the lower half of the modes. The modes have Bose–Einstein statistics, and the structure is frozen at every temperature. Anharmonicity, the long free paths of sound waves, any electrons' heat and a film's interfaces are left out.", "known_error": "It usually reads low, and it failed its check on changes. For about 35 chalcogenide glasses and films at room temperature, it gave a median of about 0.75 of the measured value, and 0.6 to 1.15 for eight in ten. Most bulk selenides read about 0.7, as did Ge₂Sb₂Te₅, the best-measured film, while one laboratory's films and two Te-rich glasses mostly read high. It followed the changes among bulk Ge–Ga–Se glasses, but among like tellurides it did worse than assuming none. Other temperatures are unchecked, and many such glasses soften or crystallise below 600 K.", "cautions": ["Some of these results are doubtful; see the notes after them."], "at_300_k_w_per_m_k": 0.137, "along_x_y_and_z_at_300_k_w_per_m_k": [0.15, 0.135, 0.125], "by_temperature_w_per_m_k": {"100 K": 0.13, "150 K": 0.134, "200 K": 0.136, "250 K": 0.136, "300 K": 0.137, "400 K": 0.137, "500 K": 0.138, "600 K": 0.138}, "notes_on_the_results": {"cautions": ["In this cell, some interpolated modes away from Γ are imaginary, and are left out."]}}, "run_times": ["r²SCAN+rVV10 relaxation, perturbation theory and Allen–Feldman sums in our DFT code (102 atoms): 3,173 s on 16 vCPUs (AMD EPYC)."]}